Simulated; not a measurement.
{"formula": "MgZn(SO4)2", "space_group": "P2_1/c", "property": "Seebeck coefficient against doping and temperature", "of": {"carriers": "electrons"}, "method": {"name": "Boltzmann equation at a constant relaxation time, on HSE06's bands with spin–orbit coupling, as our own script fitted them to its levels and r²SCAN's", "program": "The DFT code and BoltzTraP2 26.3.1", "known_error": "In our only tests with gaps over 1 eV in r²SCAN, on three oxides and TiCoSb, whose gaps reach 2.2 eV, it fell short of all 14 measured coefficients, typically by a third. Our checks add no k-points between the lines that a note describes, so a value can occasionally be off by several times what they show, above all where many bands cross near an edge, as in a supercell."}, "notes": ["Each mass is that of one parabolic band with as many electrons and the same conductivity or Seebeck coefficient.", "The values without an axis are for grains of all orientations side by side. In so low a symmetry the axes are the conductivity's principal ones, which are found anew at each doping and temperature.", "While one sign of carrier conducts, the coefficient depends on how the relaxation time changes with energy, and not on its length. The second set of values has scattering in proportion to the density of states, which in doped crystals missed measurements by more, nearly always falling short, and sometimes had the wrong sign.", "The highest power factor is sought among the dopings of 10¹⁷ to 10²¹ per cm³ that give the coefficient the carriers' own sign, and leave the Fermi level within 0.5 eV of the gap.", "Doping only moves the Fermi level in the static crystal's bands, which is crude at 10²¹ per cm³. Phonon drag and polarons are left out, and whether the crystal can be so doped or so heated isn't calculated.", "The remaining notes are on the crystal's structure and ground state.", "The gap in r²SCAN is typically 20 to 30% too narrow, by our tests."], "structure": {"cell": {"a": 4.77, "b": 8.606, "c": 8.081, "beta": 124.26}, "sites": [["Mg", "2a", 0, 0, 0], ["Zn", "2d", 0.5, 0, 0.5], ["S", "4e", 0.2817, 0.1784, 0.7535], ["O", "4e", -0.0063, 0.1248, 0.7611], ["O", "4e", 0.2334, 0.1218, 0.5674], ["O", "4e", 0.2898, 0.1473, 0.2461], ["O", "4e", 0.399, 0.6276, 0.5671]], "relaxed_in": "r²SCAN", "starting_structure": "a guess, made by putting other elements into another crystal's structure, and relaxing or resizing it with learned potentials"}, "values": {"net_doping_per_cm3": [1e+18, 1e+19, 1e+20, 1e+21], "seebeck_coefficient_microvolt_per_K": {"300 K": [-413, -222, -74, null], "600 K": [-504, -308, -132, null], "900 K": [-558, -361, -176, null]}, "seebeck_coefficient_with_scattering_by_density_of_states_microvolt_per_K": {"300 K": [-368, -180, -48, null], "600 K": [-456, -261, -93, null], "900 K": [-507, -310, -130, null]}, "seebeck_coefficient_by_axis_microvolt_per_K": {"best conducting": {"300 K": [-414, null, null, null], "600 K": [-505, -310, -134, null], "900 K": [-561, -364, -179, null]}, "second": {"300 K": [null, -222, -74, null], "600 K": [-505, -309, -133, null], "900 K": [-560, -363, -178, null]}, "third": {"300 K": [-412, -221, -72, null], "600 K": [-501, -305, -128, null], "900 K": [-553, -356, -169, null]}}, "conductivity_over_relaxation_time_1e18_per_ohm_m_s": {"300 K": [0.052, 0.52, 5.0, null], "600 K": [0.05, 0.5, 4.9, null], "900 K": [0.049, 0.48, 4.7, null]}, "conductivity_over_relaxation_time_by_axis_1e18_per_ohm_m_s": {"best conducting": {"300 K": [0.059, null, 5.7, null], "600 K": [0.058, 0.58, 5.6, null], "900 K": [0.056, 0.56, 5.5, null]}, "second": {"300 K": [null, 0.55, 5.3, null], "600 K": [0.054, 0.53, 5.2, null], "900 K": [0.052, 0.52, 5.1, null]}, "third": {"300 K": [0.042, 0.41, 3.9, null], "600 K": [0.04, 0.39, 3.8, null], "900 K": [0.038, 0.37, 3.6, null]}}, "fermi_level_above_the_conduction_band_bottom_eV": {"300 K": [-0.06, 0.01, 0.14, null], "600 K": [-0.17, -0.05, 0.12, null], "900 K": [-0.31, -0.13, 0.09, null]}, "conductivity_mass_in_electron_masses": {"300 K": [0.54, 0.54, 0.57, null], "600 K": [0.56, 0.56, 0.58, null], "900 K": [0.58, 0.58, 0.6, null]}, "seebeck_mass_in_electron_masses": {"300 K": [0.54, 0.54, 0.55, null], "600 K": [0.54, 0.54, 0.55, null], "900 K": [0.55, 0.55, 0.56, null]}, "highest_power_factor_over_relaxation_time_1e10_W_per_m_K2_s": {"300 K": 3.1, "600 K": 8.5, "900 K": 15}, "doping_at_that_power_factor_per_cm3": {"300 K": 3e+19, "600 K": 1e+20, "900 K": 2e+20}, "seebeck_coefficient_at_that_power_factor_microvolt_per_K": {"300 K": -132, "600 K": -135, "900 K": -137}, "gap_of_these_bands_eV": 6.87}, "ground_state": {"method": "r²SCAN", "program": "dft", "energy_above_hull_meV_per_atom": 2, "magnetic_order": "none"}, "notes_on_the_results": {"notes": ["The bands are r²SCAN's, corrected by a fit to HSE06's own levels at 50 k-points. Near the edges the fit misses a point that is left out of it by about 8 meV, on average.", "The bands have a gap of 6.87 eV, against a gap of 5.56 eV in r²SCAN with spin–orbit coupling.", "Within 0.3 eV of their bottom, the conduction bands have minima at Γ (one valley).", "The sums count the calculated bands' states within 1.2 eV of the band edges, with BoltzTraP2's limit on the Fermi function's argument (fd._FD_XMAX) set to 60. For the second set, our script finds the mean squared velocity at each energy in bins of 0.005 meV, on up to eight randomly shifted k-meshes.", "BoltzTraP2 interpolated the bands from 716 k-points that symmetry leaves distinct, and misses further points near the edges by about 1 meV. The crystal's lattice planes lie up to 8.6 Å apart, so each k-point near a band edge was put on a line of 12 across the zone, at right angles to those planes. As a check, the sums were repeated with lines of half as many, and with a Fourier series that is smoother from one line to the next, each time with other random shifts. That changes the given tables of Seebeck coefficients and conductivities by 5% or less, with a coefficient's size taken as at least 86 μV/K and at most 500. Any that it changes by over 5%, or doesn't give, is null, as is an axis's coefficient wherever its conductivity is. So is any mass or power factor that rests on one, or itself changes by over 10%, or whose best doping isn't settled.", "A Seebeck coefficient is also null where the Fermi level would lie over 0.5 eV beyond the gap, which wasn't calculated."]}, "run_times": {"this_property": ["r²SCAN+SOC single point with band energies, 6 runs (24 atoms, 36 k-points): from 14 s (bands at 14 k-points) to 76 s (bands at 95 k-points) on 16 vCPUs, summing to 4.0 min.", "Gaussian-process model of a hybrid's correction to the bands, 4 runs: 2 to 3 s each on 4 vCPUs (Intel Xeon), summing to 9 s.", "HSE06+SOC single point with band energies, 3 runs (24 atoms, 12 k-points, light settings): from 2.4 min (bands at 12 k-points) to 4.6 min (bands at 18 k-points) on 16 vCPUs, summing to 9.5 min.", "r²SCAN+SOC single point with band energies, 5 runs (24 atoms, 36 k-points): from 54 s to 2.9 min (both of those: bands at 95 k-points) on 16 vCPUs (Intel Xeon), summing to 8.2 min.", "BoltzTraP2, band interpolation and Boltzmann transport, 3 runs (24 atoms, 14 bands): from 28 s to 33 s (both of those: 716 irreducible k-points) on 4 vCPUs (Intel Xeon), summing to 91 s.", "BoltzTraP2, band interpolation and search for valleys (24 atoms, 14 bands, 246 irreducible k-points): 4 s on 4 vCPUs (Intel Xeon).", "Together these used 5.9 vCPU-hours."]}}